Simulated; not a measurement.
{"formula": "Hg2GeO4", "space_group": "Fddd", "property": "point defect", "of": {"defect": "interstitial H"}, "method": {"name": "r²SCAN+rVV10 supercell at one k-point, searched from several starting structures in PBEsol, corrected for its size, and set against HSE06's band edges", "program": "VASP 6.6.1, with our DFT code for the band edges and the permittivity, and pydefect 0.10.1 for the correction", "known_error": "Hydrogen's levels were 0.07 eV from measured ones on average in eight semiconductors; formation energies were 0.5 eV off for Schottky and Frenkel pairs, nearly all in halides, and a like calculation of neutral oxygen vacancies was 0.8 eV off."}, "notes": ["Charges from +1 to −1 were calculated, in a supercell of 56 atoms whose images lie 10.2 Å apart. There, at one mean-value k-point, away from Γ, VASP relaxed eleven defect structures with PBEsol, and then, with r²SCAN+rVV10, the best at each charge that the defect held. A relaxation stops, often at its first step in the second functional, once it is predicted to gain under 4 meV more in the first or 8 meV in the second, and that gain is counted. One that runs out of steps may have up to 50 meV left. The size correction (after Kumagai and Oba) uses a static permittivity of 8.8 to 14.6 by axis.", "Only its likeliest places were calculated, so a lower one may have been missed. Only the nearest neighbours are listed, so longer bonds may be left out.", "The remaining notes are on the crystal's structure and ground state.", "The gap in r²SCAN+rVV10 is typically 20 to 30% too narrow, by our tests."], "caution": "Some of these results are doubtful; see the notes after them.", "values": {"host_band_gap_eV": 2.29, "stable_charges": [1, 0], "transition_levels": [{"charges": "+1/0", "above_valence_band_eV": 2.24, "below_conduction_band_eV": 0.04, "kind": "shallow donor"}], "formation_energy_with_fermi_level_at_valence_band_top_eV": {"+1": -1.1, "0": 1.14}, "formation_energy_with_fermi_level_in_mid_gap_eV": 0.04, "growth_for_these_energies": {"chemical_potentials_from_elements_at_0_K_eV": {"H": -1.16}, "in_equilibrium_with": ["the phases into which the crystal would decompose, in its place", "solid GeO₂ from the Materials Project", "solid HgO from the Materials Project", "solid H₂O from the Materials Project", "solid Hg₆Ge₂O₇ (structure by analogy)"]}}, "structure": {"origin_choice": 2, "cell": {"a": 6.639, "b": 10.483, "c": 11.529}, "sites": [["Hg", "16f", 0.125, 0.4512, 0.125], ["Ge", "8a", 0.125, 0.125, 0.125], ["O", "32h", 0.0187, 0.268, 0.4584]], "relaxed_in": "r²SCAN+rVV10", "starting_structure": "a measured one from the Crystallography Open Database"}, "ground_state": {"method": "r²SCAN+rVV10", "program": "our DFT code", "energy_above_hull_meV_per_atom": 18, "magnetic_order": "none"}, "notes_on_the_results": {"notes": ["Aligned by the mean electrostatic potential, HSE06's valence-band top lies 0.64 eV below r²SCAN+rVV10's, and its conduction-band bottom 0.28 eV above r²SCAN+rVV10's, whose gap is 1.37 eV with the supercell's settings. These values leave out spin–orbit coupling, which hardly changes the ground state's gap. Unless it is said below, a deep level stays put while those edges move, so its depth changes by that edge's shift.", "The level (+1/0) is shallow: no deeper state of its electron was found by a search that began in PBEsol, and a hydrogen-like model with a calculated band mass of 0.4 free-electron masses binds it by roughly 0.045 eV.", "At a charge of +1, it has 1 O at 1.04 Å.", "By these energies the crystal can't form from O₂ at 1000 K and 1 bar (−1.10 eV for O), so, of the growths that its competing phases allow, the one that needs the least of that gas is taken, whether or not it is the best. These energies put the crystal 18 meV per atom above its competing phases of other formulas, which is within the functional's error, so it is taken as level with them, which narrows the chemical potentials' range or fixes them. From H₂ gas at 1000 K and 1 bar, whatever else that would form, H⁺ costs −1.55 eV with the Fermi level at the valence-band top.", "With the Fermi level at the valence-band top, the formation energy is 5.40 eV at a charge of −1. By these runs that charge is never stable, and in a larger cell the defect may not keep it.", "Steam and hydrogen's other gaseous compounds are counted only as solids at 0 K, so in a crystal that hydrogen reduces easily the true formation energy is higher. With the Fermi level less than 1.10 eV above the valence-band top its energy is below zero, so it would form until it had pushed the Fermi level back.", "The remaining notes are on the crystal's structure and ground state.", "Learned potentials relaxed some other structures of this formula and put them higher, and DFT didn't calculate them, so one may still be lower."]}, "run_times": {"this_property": ["Our DFT code, r²SCAN single point, 2 runs (14 atoms): 8 s (45 k-points) and 15 s (6×6×6 k-mesh) on 4 vCPUs (AMD EPYC).", "Our DFT code, r²SCAN single point with band energies, 3 runs (14 atoms): from 8 s (45 k-points, bands at 12 k-points) to 14 s (45 k-points, bands at 58 k-points) on 4 vCPUs (AMD EPYC), summing to 33 s.", "Our DFT code, HSE06 single point with band energies (14 atoms, 105 k-points, bands at 3 k-points): 2.0 min on 16 vCPUs (AMD EPYC).", "Our DFT code, r²SCAN DFPT Γ-point phonons, permittivity and Born charges with their ground state (14 atoms, 5×5×5 k-mesh, further k-points of its own for the field's response): 86 s on 16 vCPUs (AMD EPYC).", "pydefect, finite-size charge corrections, 11 runs: 2 to 3 s each on 4 vCPUs (AMD EPYC), summing to 24 s.", "Its runs, timed or not, include those on the perfect crystal, and any on an element, but not those behind its hull of competing phases."]}}